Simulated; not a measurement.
{"material": "amorphous SiO₂/largely crystalline HfO₂ with an oxide layer of 75% Y and 25% Ge", "family": "dipole layers between amorphous silica and largely crystalline hafnia", "design": {"dopant": "Y", "codopant": "Ge", "share": 25}, "added_cations_1e14_per_cm2": {"Ge": 1.81, "Y": 5.44}, "method": "Learned potentials made this structure. NEP89 quenched the two films, and PET-MAD relaxed them, and then, with every mass set to 25 u, melted the middle of the stack at 5000 K, held it at 3200 K for 4.5 ps, cooled it to 1400 K in 9 ps and then to 100 K, and relaxed it. r²SCAN at 500 eV (PAW, Γ point, dipole correction) then relaxed it for up to 12 steps, towards 0.12 eV/Å. Atoms tagged 0 stayed where the potentials put them, and those tagged 2 moved as one body. The undoped stacks' and crystalline oxides' values were calculated beforehand in the DFT code, with the same PAW files. A threshold shift is the vacuum step of a blank, which is the same stack with a layer of HfO₂, less this stack's.", "check_against_measurements": "This method missed its check: for six elements, differences between mean shifts were 0.32 V off, where 0.25 was allowed and predicting no change gives 0.44. That supports a large change's direction, and not its size. The other quantities are unchecked. No measured shift was compared for Ge. Measured with Y alone, in other stacks: −0.14 V for 0.1 nm of its oxide, and −0.22 V for 0.7 nm (Zheng et al., IEEE Transactions on Electron Devices, 2022).", "limits": "There is no silicon channel, gate metal or fixed charge, and the layer was put at the interface by hand. The potentials have no explicit long-range electrostatics. PET-MAD's energies favour large dipoles more than r²SCAN's do, so it probably exaggerates differences between layers. The slab's free faces can set its gap. The melt's height is fixed by an assumed volume for each oxide, which the added thickness mostly repeats.", "note": "This is one small glass. Its step scatters from glass to glass by 0.6 to 1.2 V, depending on the layer, so only the mean of many is a prediction. A state's shares are as the DFT code divides it among the atoms, and another division would give other shares.", "zero_of_the_shifts": "The blank only adds HfO₂ to HfO₂, which should shift nothing, yet its vacuum step lies 0.26 ± 0.05 V from that of the stack with no layer, for an unknown cause. So the zero of these shifts is unsure by about that much, and those from the blank were mostly more negative than the measured ones.", "threshold_shift_of_all_cells_V": {"mean": -0.322, "standard_error": 0.075, "cells": 128, "mean_from_the_stack_with_no_layer": -0.057}, "r2SCAN": {"vacuum_step_hafnia_less_silica_eV": -1.042, "slab_gap_eV": 3.765, "highest_filled_state_shares": {"Si": 0.0, "O": 0.95, "Hf": 0.05, "Ge": 0.0, "Y": 0.0}, "lowest_empty_state_shares": {"Si": 0.03, "O": 0.54, "Hf": 0.22, "Ge": 0.07, "Y": 0.14}, "threshold_shift_V": -1.359, "largest_force_left_eV_per_angstrom": 0.109, "dopants": {"Ge": {"effective_coordination_number": 3.97, "oxygen_bond_angstrom": 1.739, "share_of_its_oxygens_on_Si": 0.62, "share_of_its_oxygens_on_Hf": 0.38}, "Y": {"effective_coordination_number": 5.73, "oxygen_bond_angstrom": 2.278, "share_of_its_oxygens_on_Si": 0.39, "share_of_its_oxygens_on_Hf": 0.87}}, "Si_O_Si_bridges": 36, "oxygens_on_one_Si": 24, "O_O_bonds": 0}, "structure_from_the_learned_potentials": {"cell_angstrom": [10.5, 10.5, 29.0], "elements": "Si O O O O O Si Si Si O O Si O O O O Si O Si O O Si Si O O O Si O O Si O O Si Si O Si O Si O O Si Si Si O O O O O Si O O O O O O O O O Si O O O Si O Si O Si O O O Si O Hf Hf Hf O O O O O O O O O O O O Hf Hf Hf O O Hf Hf Hf O Hf Hf O Hf Hf O O O O O Hf O O O Hf Hf O Hf O O O Hf O Hf O O O O O O O O Hf O O O O O O Hf Hf Hf O Hf O O O O Ge O Y Y O O O O O O Y Ge O O O Y O O Y Y O", "tags": "111000101110100101011000000101000111100011001001010100101011011010010101222211222112211111121122212121211122111121112212211112222212212122211122111111111111111111111", "positions_angstrom": [[8.053, 4.543, 11.069], [8.882, 5.257, 9.857], [7.644, 9.83, 9.807], [1.648, 9.165, 5.552], [3.771, 7.743, 5.174], [7.476, 1.032, 5.815], [7.463, 3.828, 17.242], [8.667, 5.42, 8.228], [4.659, 9.727, 14.767], [3.986, 3.254, 11.116], [2.779, 5.512, 11.67], [5.131, 8.196, 5.961], [1.74, 6.986, 14.854], [7.151, 5.95, 8.108], [3.136, 3.356, 7.117], [3.988, 7.867, 12.145], [9.757, 3.975, 6.206], [5.077, 0.719, 15.412], [4.71, 3.02, 7.089], [1.385, 7.812, 11.553], [2.045, 4.194, 9.399], [0.182, 9.459, 6.168], [2.316, 7.725, 5.87], [6.136, 0.165, 7.837], [9.752, 8.157, 5.83], [8.655, 4.036, 7.394], [6.038, 0.501, 6.277], [9.384, 8.846, 11.826], [9.465, 2.635, 5.4], [8.258, 2.089, 12.516], [4.958, 1.707, 6.151], [1.26, 6.576, 5.451], [10.224, 6.617, 6.015], [2.803, 7.126, 11.294], [3.194, 9.207, 15.263], [2.552, 4.023, 10.944], [10.214, 5.784, 16.386], [5.891, 5.716, 7.119], [1.317, 1.88, 8.419], [0.708, 3.971, 6.923], [6.206, 0.04, 9.483], [1.936, 8.369, 15.82], [0.189, 0.71, 8.577], [9.818, 6.382, 7.587], [6.865, 2.702, 13.053], [0.458, 9.828, 7.744], [9.933, 0.17, 5.452], [1.51, 3.215, 11.869], [9.016, 1.282, 6.168], [8.209, 0.566, 12.107], [6.062, 6.858, 5.945], [0.137, 0.296, 10.129], [9.345, 1.273, 7.789], [4.539, 5.926, 8.011], [3.362, 7.361, 9.803], [2.402, 7.455, 7.48], [7.885, 5.336, 12.522], [9.585, 5.311, 5.277], [8.02, 9.622, 11.381], [5.094, 3.719, 14.973], [4.741, 8.423, 7.532], [2.769, 10.134, 11.528], [0.316, 6.059, 14.872], [5.104, 2.772, 8.633], [4.225, 9.468, 11.738], [5.697, 9.625, 5.454], [1.774, 3.389, 7.988], [8.795, 3.118, 11.367], [5.662, 4.224, 6.519], [4.771, 10.021, 13.198], [3.788, 7.325, 8.287], [5.019, 9.747, 10.313], [4.471, 4.525, 23.386], [7.971, 9.778, 23.404], [6.221, 1.861, 22.29], [7.971, 0.746, 22.012], [2.995, 7.056, 20.048], [6.717, 5.237, 17.474], [6.222, 8.483, 23.774], [4.472, 3.272, 21.802], [7.974, 8.527, 21.819], [6.662, 6.289, 14.797], [5.737, 8.806, 15.557], [6.219, 5.672, 23.819], [6.218, 0.427, 23.826], [6.179, 2.132, 20.191], [8.792, 0.912, 16.766], [0.955, 2.501, 13.624], [4.279, 8.748, 19.667], [6.893, 4.339, 14.201], [2.152, 4.615, 16.589], [4.471, 0.745, 22.004], [8.031, 8.573, 19.677], [1.797, 3.846, 19.868], [4.47, 9.779, 23.401], [0.97, 0.746, 22.005], [0.971, 4.527, 23.392], [0.316, 3.814, 16.938], [4.473, 8.525, 21.818], [9.778, 0.451, 15.155], [7.969, 4.525, 23.39], [2.869, 2.624, 14.412], [2.721, 0.429, 23.822], [7.664, 0.02, 19.099], [0.963, 2.734, 18.473], [1.885, 7.666, 17.291], [2.722, 7.115, 22.299], [9.717, 3.233, 23.765], [7.503, 8.166, 17.604], [0.716, 0.484, 13.374], [5.955, 6.935, 16.665], [3.115, 5.952, 17.994], [9.724, 8.486, 23.775], [7.987, 1.962, 19.375], [1.179, 5.452, 18.881], [4.187, 6.068, 16.189], [7.971, 6.001, 22.006], [9.72, 1.864, 22.294], [6.227, 7.885, 20.142], [9.722, 7.116, 22.3], [2.723, 5.674, 23.819], [4.884, 0.051, 18.729], [9.463, 7.243, 20.194], [10.071, 9.202, 18.54], [2.745, 1.896, 20.105], [2.722, 3.234, 23.757], [0.966, 3.273, 21.808], [9.722, 0.428, 23.826], [2.721, 1.862, 22.288], [7.97, 3.273, 21.804], [0.794, 4.654, 14.221], [9.721, 5.674, 23.82], [0.972, 5.998, 22.005], [2.383, 9.567, 19.533], [0.971, 8.524, 21.818], [0.808, 9.757, 11.674], [0.971, 9.78, 23.4], [6.222, 7.116, 22.298], [6.22, 3.231, 23.759], [4.511, 2.006, 19.022], [9.752, 1.643, 20.207], [8.473, 9.399, 15.108], [4.472, 5.998, 22.001], [2.721, 8.486, 23.772], [4.198, 2.265, 15.519], [0.638, 9.378, 15.775], [6.874, 10.408, 16.955], [0.963, 7.756, 19.521], [3.585, 4.253, 19.083], [6.581, 2.486, 17.694], [3.774, 2.238, 17.174], [4.588, 7.527, 18.086], [6.518, 4.305, 10.568], [9.336, 2.136, 13.761], [0.897, 0.562, 19.229], [5.482, 2.95, 10.278], [9.743, 7.077, 14.338], [6.848, 8.774, 12.073], [0.456, 2.243, 15.7], [9.495, 8.056, 16.638], [6.299, 1.428, 10.388], [7.99, 3.77, 15.694], [3.115, 5.007, 14.683], [7.891, 7.59, 13.419], [8.827, 3.575, 18.142]]}, "structure_after_r2SCAN": {"cell_angstrom": [10.5, 10.5, 29.0], "elements": "Si O O O O O Si Si Si O O Si O O O O Si O Si O O Si Si O O O Si O O Si O O Si Si O Si O Si O O Si Si Si O O O O O Si O O O O O O O O O Si O O O Si O Si O Si O O O Si O Hf Hf Hf O O O O O O O O O O O O Hf Hf Hf O O Hf Hf Hf O Hf Hf O Hf Hf O O O O O Hf O O O Hf Hf O Hf O O O Hf O Hf O O O O O O O O Hf O O O O O O Hf Hf Hf O Hf O O O O Ge O Y Y O O O O O O Y Ge O O O Y O O Y Y O", "tags": "111000101110100101011000000101000111100011001001010100101011011010010101222211222112211111121122212121211122111121112212211112222212212122211122111111111111111111111", "positions_angstrom": [[8.232, 4.318, 10.924], [9.003, 5.198, 9.805], [7.747, 9.849, 9.723], [1.648, 9.165, 5.552], [3.771, 7.743, 5.174], [7.476, 1.032, 5.815], [7.787, 3.908, 17.026], [8.667, 5.42, 8.228], [4.992, 9.815, 14.523], [4.098, 3.321, 11.104], [2.892, 5.517, 11.657], [5.131, 8.196, 5.961], [2.015, 7.115, 14.603], [7.151, 5.95, 8.108], [3.136, 3.356, 7.117], [4.102, 7.853, 12.104], [9.757, 3.975, 6.206], [5.394, 0.804, 15.136], [4.71, 3.02, 7.089], [1.468, 7.805, 11.666], [2.118, 4.246, 9.347], [0.182, 9.459, 6.168], [2.316, 7.725, 5.87], [6.136, 0.165, 7.837], [9.752, 8.157, 5.83], [8.655, 4.036, 7.394], [6.038, 0.501, 6.277], [9.549, 8.767, 11.579], [9.465, 2.635, 5.4], [8.456, 1.98, 12.43], [4.958, 1.707, 6.151], [1.26, 6.576, 5.451], [10.224, 6.617, 6.015], [2.865, 7.137, 11.308], [3.535, 9.293, 15.031], [2.654, 4.056, 10.872], [10.564, 5.92, 16.169], [5.891, 5.716, 7.119], [1.317, 1.88, 8.419], [0.708, 3.971, 6.923], [6.274, -0.01, 9.446], [2.284, 8.464, 15.595], [0.189, 0.71, 8.577], [9.818, 6.382, 7.587], [7.068, 2.631, 12.92], [0.458, 9.828, 7.744], [9.933, 0.17, 5.452], [1.583, 3.216, 11.707], [9.016, 1.282, 6.168], [8.372, 0.443, 12.09], [6.062, 6.858, 5.945], [0.188, 0.319, 10.133], [9.345, 1.273, 7.789], [4.539, 5.926, 8.011], [3.337, 7.374, 9.794], [2.402, 7.455, 7.48], [8.197, 5.108, 12.358], [9.585, 5.311, 5.277], [8.162, 9.566, 11.271], [5.298, 3.76, 14.757], [4.741, 8.423, 7.532], [2.876, 10.085, 11.366], [0.606, 6.183, 14.632], [5.104, 2.772, 8.633], [4.333, 9.429, 11.61], [5.697, 9.625, 5.454], [1.774, 3.389, 7.988], [8.962, 2.89, 11.158], [5.662, 4.224, 6.519], [4.992, 10.094, 12.944], [3.788, 7.325, 8.287], [5.126, 9.598, 10.188], [4.966, 4.485, 23.05], [8.467, 9.738, 23.069], [6.716, 1.821, 21.954], [8.466, 0.706, 21.676], [3.457, 7.037, 19.714], [7.02, 5.312, 17.162], [6.718, 8.443, 23.438], [4.968, 3.232, 21.466], [8.47, 8.487, 21.483], [7.004, 6.284, 14.445], [6.088, 8.886, 15.265], [6.714, 5.633, 23.483], [6.713, 0.387, 23.49], [6.731, 2.04, 19.848], [9.15, 1.134, 16.902], [1.157, 2.594, 13.513], [4.755, 8.741, 19.356], [7.114, 4.285, 14.05], [2.534, 4.7, 16.261], [4.966, 0.705, 21.668], [8.468, 8.496, 19.376], [2.36, 3.89, 19.612], [4.966, 9.74, 23.065], [1.466, 0.706, 21.669], [1.466, 4.487, 23.056], [0.706, 4.034, 16.884], [4.969, 8.485, 21.482], [10.126, 0.646, 15.201], [8.465, 4.485, 23.054], [3.094, 2.648, 14.165], [3.216, 0.389, 23.486], [8.019, -0.113, 18.857], [1.389, 2.82, 18.295], [2.309, 7.716, 17.034], [3.218, 7.075, 21.963], [10.213, 3.193, 23.429], [7.859, 8.146, 17.298], [0.923, 0.542, 13.302], [6.327, 7.004, 16.289], [3.565, 5.99, 17.648], [10.219, 8.446, 23.439], [8.527, 1.834, 18.916], [1.623, 5.424, 18.542], [4.535, 6.195, 15.792], [8.467, 5.961, 21.67], [10.216, 1.824, 21.958], [6.676, 7.784, 19.829], [10.218, 7.076, 21.964], [3.218, 5.634, 23.484], [5.346, 0.056, 18.372], [9.952, 7.187, 19.864], [10.491, 9.219, 18.271], [3.25, 1.93, 19.79], [3.218, 3.194, 23.421], [1.462, 3.233, 21.472], [10.218, 0.389, 23.49], [3.216, 1.822, 21.952], [8.466, 3.234, 21.469], [1.038, 4.792, 13.939], [10.216, 5.634, 23.484], [1.468, 5.958, 21.67], [2.875, 9.572, 19.258], [1.467, 8.484, 21.482], [0.926, 9.788, 11.658], [1.466, 9.74, 23.065], [6.717, 7.076, 21.962], [6.715, 3.191, 23.423], [5.048, 2.037, 18.716], [10.213, 1.557, 19.869], [8.794, 9.721, 15.157], [4.968, 5.958, 21.665], [3.216, 8.446, 23.436], [4.417, 2.294, 15.287], [1.012, 9.514, 15.626], [7.196, 10.392, 16.744], [1.423, 7.786, 19.21], [4.091, 4.305, 18.719], [6.864, 2.589, 17.428], [4.041, 2.189, 16.946], [5.016, 7.56, 17.754], [6.681, 4.184, 10.467], [9.539, 2.131, 13.656], [1.433, 0.605, 18.937], [5.553, 2.891, 10.259], [10.003, 7.236, 14.168], [7.048, 8.635, 11.95], [0.725, 2.462, 15.591], [9.837, 8.153, 16.389], [6.29, 1.339, 10.398], [8.281, 3.776, 15.471], [3.405, 5.104, 14.351], [8.286, 7.262, 12.897], [9.173, 3.721, 17.896]]}, "run_times": ["melt and quench of 2 cells with the learned potential PET-MAD, 64 runs (165 atoms): 2,286 to 6,324 s each on 4 vCPUs (AMD EPYC, Intel Xeon).", "r²SCAN relaxation, 128 runs (165 atoms): 93 to 1,275 s each on 16 vCPUs (AMD EPYC, Intel Xeon).", "HSE06 single point, 4 runs (165 atoms): 415 to 929 s each on 16 vCPUs (AMD EPYC, Intel Xeon)."]}